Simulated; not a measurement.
{"formula": "ScGa2Sn", "space_group": "P4/mmm", "property": "Bader charges", "method": {"name": "r²SCAN, with Bader's analysis of the density", "program": "our DFT code", "known_error": "In our tests on over 100 crystals, our DFT code's and VASP's mean charges of an element differed by 0.01 e in the median, and by about 0.3 e at most, in perchlorates, where our DFT code's match a calculation with all the electrons."}, "notes": ["A Bader charge is not an oxidation state: in a salt it's usually smaller, and in an alloy it also counts how the atoms share the space.", "Our own script averages the atoms' charges, and gives any maximum of the density on a bond between two like atoms of a non-metal or metalloid to those atoms.", "Electrons between the atoms, as in an electride, count as an atom's unless the density has a maximum there.", "The values leave out spin–orbit coupling.", "The remaining notes are on the crystal's structure and ground state.", "r²SCAN puts grey tin, the reference for Sn, about 0.1 eV per atom too far below white tin, the metal (against the real difference in Mehl et al., arXiv:2010.07168). So a metal's formation energy can be about 0.1 eV too high for each Sn atom, as our fit to measured intermetallics also finds, with a wide scatter. That changes its energy above the hull only where elemental Sn is a competing phase."], "values": {"mean_charges_e": {"Sc": 1.44, "Ga": -0.46, "Sn": -0.51}, "mean_basin_volumes_Å3": {"Sc": 12.0, "Ga": 20.4, "Sn": 25.1}}, "structure": {"cell": {"a": 4.332, "c": 4.149}, "sites": [["Sc", "1a", 0, 0, 0], ["Ga", "2e", 0, 0.5, 0.5], ["Sn", "1c", 0.5, 0.5, 0]], "relaxed_in": "r²SCAN", "starting_structure": "a calculated one from the Alexandria database"}, "ground_state": {"method": "r²SCAN", "program": "our DFT code", "energy_above_hull_meV_per_atom": 92, "magnetic_order": "none"}, "run_times": {"this_property": ["Our DFT code, r²SCAN single point with Bader charges (4 atoms, 2,662 k-points): 17 s on 4 vCPUs (AMD EPYC)."]}}